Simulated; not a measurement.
{"formula": "K3Ra2AmO6", "space_group": "C2/m", "property": "electric field gradients and quadrupole couplings", "method": {"name": "r²SCAN", "program": "dft", "known_error": "In our tests on 74 crystals, none a known magnet or with a U, 83 quadrupole couplings lay typically 10% from the measured ones, but small ones can be far off, and in four salts with nearly degenerate d orbitals Fe's Mössbauer splittings were mostly 1.6 to 3 times too large."}, "notes": ["The gradients are for atoms at rest. Vzz is the tensor's principal value of largest size. A coupling is the size of eQVzz/h, for the isotope's tabulated quadrupole moment Q (Stone, IAEA, INDC(NDS)-0833, 2021). A site's number counts its element's sites in the structure's order.", "Spin–orbit coupling is left out, which can move the gradients at and beside Am. In our tests it moved some heavy elements' by next to nothing, and Bi's in Bi₂Se₃ by over half.", "We haven't compared a gradient at Ra with measurement, so the known error doesn't cover it.", "The gradients are those of the magnetic state, whose order, uneven filling of the orbitals or slight distortion can give a site a gradient or an asymmetry that the structure's symmetry forbids. Where it makes a site's atoms differ, the largest is given. An NQR line leaves out the hyperfine field of that order, which would split it.", "The remaining notes are on the crystal's structure and ground state.", "Nearly all the compounds of Am and Ra from which the hull is built are copies of like elements' compounds, so a missing competing phase is likelier than usual.", "A partly filled 5f shell has several states in r²SCAN, and a calculation can end in one that is up to 0.1 eV per atom above the lowest, with another gap and another ranking of the magnetic orders. In our tests against measurement, r²SCAN bound trivalent americium too weakly, by about 0.8 eV for each Am atom, and tetravalent by 0.4. So it can make americium divalent where it really isn't.", "r²SCAN puts the filled 5f levels of americium too high and the empty ones too low, so the real gap may be much wider than r²SCAN's, as it was by 1.5 to 2 eV in our tests of three dioxides.", "With spin–orbit coupling a gap in r²SCAN is usually too narrow, so it needn't be nearer the real one than the gap without.", "r²SCAN can choose the wrong magnetic order, or give one to a crystal that really has none."], "caution": "The crystal's structure or ground state is in some doubt; see the notes after the results.", "values": {"sites": {"K1": {"Vzz_1e21_V_per_m2": -5.37, "asymmetry": 0.75, "Vzz_axis": "at 34° to its shortest bond (to O)", "isotope": "39K", "quadrupole_coupling_size_MHz": 7.83, "highest_NQR_line_MHz": 4.26}, "K2": {"Vzz_1e21_V_per_m2": -3.84, "asymmetry": 0.16, "Vzz_axis": "at 63° to its shortest bond (to O)", "isotope": "39K", "quadrupole_coupling_size_MHz": 5.59, "highest_NQR_line_MHz": 2.81}, "Ra": {"Vzz_1e21_V_per_m2": 43.5, "asymmetry": 0.21}, "Am": {"Vzz_1e21_V_per_m2": null}, "O1": {"Vzz_1e21_V_per_m2": 4.59, "asymmetry": 0.13, "isotope": "17O", "quadrupole_coupling_size_MHz": 2.84, "highest_NQR_line_MHz": 0.849}, "O2": {"Vzz_1e21_V_per_m2": 4.76, "asymmetry": 0.07, "isotope": "17O", "quadrupole_coupling_size_MHz": 2.95, "highest_NQR_line_MHz": 0.884}}}, "structure": {"cell": {"a": 6.67, "b": 11.674, "c": 6.563, "beta": 109.94}, "sites": [["K", "2a", 0, 0, 0], ["K", "4g", 0, 0.3489, 0], ["Ra", "4h", 0, 0.168, 0.5], ["Am", "2d", 0, 0.5, 0.5], ["O", "4i", 0.2919, 0, 0.6925], ["O", "8j", 0.1999, 0.3665, 0.7006]], "relaxed_in": "r²SCAN", "starting_structure": "a guess, made by putting other elements into another crystal's structure, with its cell estimated from like compounds, by learned potentials and a fit to DFT's volumes"}, "ground_state": {"method": "r²SCAN", "program": "dft", "energy_above_hull_meV_per_atom": 0, "magnetic_order": "ferromagnetic", "kind_of_order_is_decided_in_this_method": false}, "notes_on_the_results": {"notes": ["In 10²¹ V/m², Vzz comes out as +11.3 (asymmetry 0.32) at Am. That isn't given as a value, since the f shell may be partly filled, and this calculation can't be relied on for which of its orbitals are filled.", "The remaining notes are on the crystal's structure and ground state.", "The ground state's moments on americium are the spins alone, without the orbital moments that spin–orbit coupling brings. The real moments on americium, and their order, may be quite different, or they may vanish.", "The magnetic order is undecided, since the lowest states are too close to rank with confidence.", "The gap depends on the order: in r²SCAN and on the same k-points, another state, with opposed spins and no net moment, has a gap that is 0.12 eV wider."]}, "run_times": {"this_property": ["r²SCAN single point with electric field gradients (12 atoms, 192 k-points, spin-polarised): 35 s on 16 vCPUs (Intel Xeon)."]}}